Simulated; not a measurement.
{"formula": "Rb2KSbF6", "space_group": "R3", "property": "Bader charges", "method": {"name": "r²SCAN, with Bader's analysis of the density", "program": "our DFT code", "known_error": "In our tests on over 100 crystals, our DFT code's and VASP's mean charges of an element differed by 0.01 e in the median, and by about 0.3 e at most, in perchlorates, where our DFT code's match a calculation with all the electrons."}, "notes": ["A Bader charge is not an oxidation state: in a salt it's usually smaller, and in an alloy it also counts how the atoms share the space.", "Our own script averages the atoms' charges, and gives any maximum of the density on a bond between two like atoms of a non-metal or metalloid to those atoms.", "The values leave out spin–orbit coupling.", "The remaining notes are on the crystal's structure and ground state.", "The gap of a halide in r²SCAN is typically 25 to 35% too narrow, by our tests."], "structure": {"cell": {"a": 6.723, "c": 15.042}, "sites": [["Rb", "3a", 0, 0, 0], ["Rb", "3a", 0, 0, 0.4954], ["K", "3a", 0, 0, 0.2451], ["Sb", "3a", 0, 0, 0.7498], ["F", "9b", 0.0789, 0.3583, 0.7976], ["F", "9b", 0.1368, 0.7266, 0.3273]], "relaxed_in": "r²SCAN", "starting_structure": "a calculated one from the Alexandria database"}, "values": {"mean_charges_e": {"Rb": 0.9, "K": 0.9, "Sb": 2.21, "F": -0.82}, "mean_basin_volumes_Å3": {"Rb": 27.2, "K": 20.2, "Sb": 17.6, "F": 17.3}}, "ground_state": {"method": "r²SCAN", "program": "our DFT code", "energy_above_hull_meV_per_atom": 53, "magnetic_order": "none"}, "run_times": {"this_property": ["Our DFT code, r²SCAN single point with Bader charges (10 atoms, 6×6×6 k-mesh): 23 s on 4 vCPUs (Intel Xeon)."]}}